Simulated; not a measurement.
{"formula": "Ba2ZnO2F2", "space_group": "I4/mmm", "property": "surface energy and band edges", "of": {"face": "(0 0 1)", "termination": "F, with Ba at 0.70 Å beneath it as cut"}, "method": {"name": "r²SCAN on a slab, with HSE06 for the band edges that are marked so", "program": "dft", "known_error": "In our tests on ten faces, ionisation energies were on average 0.4 eV off in HSE06 and 0.8 in r²SCAN, and up to 1.1 and 1.7 too low (MgO), and seven faces' affinities 0.3 and 0.4 eV off on average, and up to 0.9 and 1.2; the surface energy is untested."}, "notes": ["The cut breaks 12.2 Ba–F (2.74 Å) bonds per nm², for the two new faces together.", "The slab is bare and stoichiometric. A learned potential (PET-OMat) chose its cut and starting positions, from which r²SCAN relaxed it, with its middle held. A reconstruction may have been missed.", "The remaining notes are on the crystal's structure and ground state.", "The gap of an oxide of Zn, Cd, In or tetravalent Sn in r²SCAN is often half the real one."], "values": {"surface_energy_J_per_m2": 0.33, "ionisation_energy_eV": 2.19, "electron_affinity_eV": 0.27, "ionisation_energy_hse06_eV": 2.94, "electron_affinity_hse06_eV": -0.04, "tensile_surface_stress_averaged_over_directions_N_per_m": 0.8, "outer_atoms_move_out_from_slab_middle_A": {"F": -0.1}}, "structure": {"cell": {"a": 4.046, "c": 14.025}, "sites": [["Ba", "4e", 0, 0, 0.3725], ["Zn", "2a", 0, 0, 0], ["O", "4c", 0, 0.5, 0], ["F", "4e", 0, 0, 0.1774]], "relaxed_in": "r²SCAN", "starting_structure": "a calculated one from the Alexandria database", "slab": {"atoms": 21, "thickness_A": 21.0, "surface_cell": {"a": 4.05, "b": 4.05, "gamma": 90.0}}}, "ground_state": {"method": "r²SCAN", "program": "dft", "energy_above_hull_meV_per_atom": 66, "magnetic_order": "none"}, "run_times": {"this_property": ["The learned potential PET-OMat, first guess at the structure, which DFT may not use (7 atoms): 8 s on 4 vCPUs (AMD EPYC).", "The learned potential PET-OMat, screening and relaxations of candidate slabs, 3 runs (at most 128 atoms): from 39 s (1 face) to 3.6 min (12 faces) on 16 vCPUs, summing to 5.7 min.", "r²SCAN relaxation in a fixed cell, 2 runs (16 k-points, cell with vacuum, 4 steps): 18 s (14 atoms) and 24 s (21 atoms) on 4 vCPUs (Intel Xeon).", "r²SCAN relaxation in a fixed cell, 4 runs (cell with vacuum): from 22 s (28 atoms, 9 k-points, 7 steps) to 86 s (112 atoms, 4 k-points, 6 steps) on 16 vCPUs, summing to 3.0 min.", "r²SCAN single point, 8 runs: from 5 s (14 atoms, 9 k-points, cell with vacuum) to 1.8 min (28 atoms, 16 k-points, cell with vacuum) on 4 vCPUs (Intel Xeon), summing to 4.2 min.", "r²SCAN single point, 4 runs (cell with vacuum): from 21 s (70 atoms, 2 k-points) to 48 s (70 atoms, 6 k-points) on 16 vCPUs, summing to 2.2 min.", "r²SCAN single point with band energies, 3 runs (cell with vacuum): from 13 s (21 atoms, 25 k-points, bands at 23 k-points) to 99 s (112 atoms, 6 k-points, bands at 17 k-points) on 16 vCPUs, summing to 3.0 min.", "r²SCAN single point with band energies, 2 runs (7 atoms, bands at 1 k-point): 7 s (72 k-points) and 8 s (75 k-points) on 4 vCPUs (Intel Xeon).", "HSE06 single point with band energies (7 atoms, 72 k-points, bands at 1 k-point): 11 s on 16 vCPUs (AMD EPYC).", "HSE06 single point, 3 runs (cell with vacuum): from 5 s (14 atoms, 9 k-points) to 52 s (70 atoms, 2 k-points) on 16 vCPUs, summing to 1.7 min.", "Together these used 4.6 vCPU-hours.", "These runs were for 3 cuts of its faces together."]}}